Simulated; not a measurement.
{"formula": "CaAlSiN3", "space_group": "Cc", "property": "relaxed structure and ground state", "method": {"name": "r²SCAN0", "program": "dft", "in_general": "The crystal is relaxed with density functional theory in a plane-wave PAW code, using r²SCAN0, a hybrid of r²SCAN with a quarter of exact exchange, with spin. DFT starts from a learned potential's guess (PET-MAD or PET-OMat) where that lies near the starting structure, and from the starting structure too where the guess goes far. A few collinear magnetic orders are tried wherever a moment survives, and the relaxation keeps the starting symmetry unless such an order lowers it. All this is at 0 K, for perfectly ordered crystals, without zero-point energy, spin–orbit coupling, a Hubbard U or long-range dispersion forces. Here r²SCAN relaxes each crystal first and searches its magnetic orders. r²SCAN0 then relaxes it again on a coarser k-mesh, and its energy is corrected to the usual mesh by the change that r²SCAN shows between the two. In HSE06, where we tested it, that leaves an error of about 2 meV per atom in an insulator, and up to 20 in a metal. Where both functionals give a crystal no moments and a gap of over 0.15 eV, and r²SCAN shows that the coarser mesh displaces its structure, that is corrected in the same way.", "caveats": ["Al and Si are usually mixed on one site. Here they are ordered, in Cc."]}, "values": {"volume_Å3_per_atom": 11.53, "density_g_per_cm3": 3.29, "formation_energy_eV_per_atom": -1.564, "band_gap_eV": 5.77, "least_direct_gap_eV": 5.79, "magnetic_order": "none"}, "structure": {"cell": {"a": 9.81, "b": 5.623, "c": 5.017, "beta": 90.13}, "sites": [["Ca", "4a", 0, 0.1878, 0], ["Al", "4a", 0.1766, 0.3408, 0.4677], ["Si", "4a", 0.3277, 0.1568, 0.9726], ["N", "4a", -0.0051, 0.2548, 0.5066], ["N", "4a", 0.2169, 0.3606, 0.105], ["N", "4a", 0.2918, 0.1154, 0.631]], "relaxed_in": "r²SCAN0", "starting_structure": "a guess, made by putting its elements into the structure of NaSi2N3 from the Materials Project", "before_relaxation": {"space_group": "Cc", "cell": {"a": 9.791, "b": 5.683, "c": 5.047, "beta": 90}, "sites": [["Ca", "4a", 0, 0.1641, 0], ["Al", "4a", 0.1707, 0.3461, 0.4715], ["Si", "4a", 0.3293, 0.1539, 0.9715], ["N", "4a", 0, 0.2733, 0.5141], ["N", "4a", 0.2191, 0.3747, 0.124], ["N", "4a", 0.2809, 0.1253, 0.624]]}}, "notes_on_the_results": {"notes": ["Relaxed CaAlSiN₃: space group Cc, 12 atoms in the primitive cell, 11.53 Å³ per atom, 3.29 g/cm³", "Neighbours: Ca has 6 N (5 at 2.40 to 2.57 and 1 at 3.13 Å), 1 Al at 3.04 Å and 4 Si at 3.04 to 3.26 Å [4 more N at 3.37 to 3.44 Å]. Al has 4 N (2 at 1.86, 1 at 1.87 and 1 at 1.88 Å) [AlN₄ tetrahedron, angles 105 to 114°]. Si has 4 N (1 at 1.71, 1 at 1.72 and 2 at 1.76 Å) [SiN₄ tetrahedron, angles 106 to 113°]. N1 has 1 Si at 1.72 Å, 1 Al at 1.86 Å (Si–N–Al 146°) and 4 Ca (3 at 2.49 to 2.57 and 1 at 3.13 Å). N2 has 1 Si at 1.71 Å, 2 Al at 1.86 and 1.87 Å and 1 Ca at 2.40 Å. N3 has 2 Si at 1.76 Å, 1 Al at 1.88 Å and 1 Ca at 2.42 Å. The shortest Si–Si distance is 3.07 Å, Al–Si 3.08 Å, Al–Al 3.08 Å and Ca–Ca 3.28 Å.", "Formation energy: −1.564 eV per atom, from fcc Ca (space group Fm-3m), fcc Al (space group Fm-3m), Si (space group Fd-3m) and N₂ molecules.", "Magnetism: no moments.", "r²SCAN had relaxed the crystal to 11.69 Å³ per atom.", "Band gap (r²SCAN0): 5.77 eV, indirect, from a point near k = (0, 0, 0.17) to Γ. At their nearest, the two edges' k-points lie 0.21 Å⁻¹ apart. The least direct gap is 5.79 eV, at Γ. On this structure r²SCAN's gap is 3.82 eV, and its least direct gap is 3.83 eV. Here k is in the reciprocal axes of the conventional cell."]}, "run_times": {"this_calculation": ["The learned potential PET-MAD, first guess at the structure, which DFT may not use (12 atoms): 11 s on 4 vCPUs (AMD EPYC).", "r²SCAN single point, 4 runs (12 atoms): from 4 s (24 k-points) to 17 s (256 k-points) on 4 vCPUs (AMD EPYC), summing to 48 s.", "r²SCAN relaxation (12 atoms, 72 k-points, 5 steps): 9 s on 4 vCPUs (AMD EPYC).", "r²SCAN0 relaxation (12 atoms, 24 k-points, 6 steps): 28 s on 16 vCPUs (Intel Xeon).", "r²SCAN single point with band energies (12 atoms, 72 k-points, bands at 122 k-points): 10 s on 16 vCPUs (AMD EPYC).", "r²SCAN single point with band energies (12 atoms, 72 k-points, bands at 15 k-points): 7 s on 4 vCPUs (AMD EPYC).", "r²SCAN0 single point with band energies (12 atoms, 48 k-points, bands at 1 k-point): 33 s on 16 vCPUs (Intel Xeon).", "Together these used 24 vCPU-minutes."]}}